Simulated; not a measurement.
{"formula": "CdGeP2", "space_group": "I-42d", "property": "doping limits", "method": {"name": "r²SCAN supercells of the charged native defects, at one k-point, corrected for their size, and set against HSE06's band edges", "program": "VASP 6.6.1, with our DFT code for the band edges and the permittivity, and pydefect 0.10.1 for the correction", "known_error": "Where two crystals' limits differed by 0.75 eV or more, the one with the lower value had reached the higher measured carrier density in 26 of 26 p-type pairs, mostly against three oxides, and 36 of 47 n-type ones, and in wide gaps the limits can be too hopeful by 0.7 eV or more."}, "notes": ["The limits are from vacancies of Cd, Ge and P; interstitial Cd, Ge and P; the antisites P on Cd, P on Ge, Cd on P, Ge on Cd, Cd on Ge and Ge on P. Net charges are in brackets, with any spin. With its electrons paired, each is taken at its usual charges, or, if it has none, at growing charges of both signs, up to one that is too great for it, and beyond 4 only as far as its ions' full charges lead. Unpaired electrons are tried where one of those states has a level for them. A listed state needn't be the defect's stable one anywhere in the gap, and at a high charge may include carriers that the host traps beside it. The supercell has 48 atoms, and its images lie 10.6 Å apart. There, at one mean-value k-point, away from Γ, VASP relaxed 70 defect structures with PBEsol, and then, with r²SCAN, each defect's best at each charge that it held. A relaxation stops, often at its first step in the second functional, once it is predicted to gain under 4 meV more in the first or 8 meV in the second, and that gain is counted. One that runs out of steps may have up to 50 meV left. The size correction (after Kumagai and Oba) uses a static permittivity of 13.2 to 13.3 by axis.", "A limit is the Fermi level at which the first of these native defects costs nothing, and says nothing of whether a dopant dissolves or is shallow.", "The remaining notes are on the crystal's structure and ground state.", "The gap in r²SCAN is typically 20 to 30% too narrow, by our tests."], "structure": {"cell": {"a": 5.76, "c": 10.828}, "sites": [["Cd", "4a", 0, 0, 0], ["Ge", "4b", 0, 0, 0.5], ["P", "8d", 0.2834, 0.25, 0.125]], "relaxed_in": "r²SCAN", "starting_structure": "a measured one from the Crystallography Open Database"}, "values": {"host_band_gap_eV": 1.67, "p_type_limit_above_valence_band_eV": -0.08, "n_type_limit_below_conduction_band_eV": 0.01, "growth_for_these_limits": "the best for each doping"}, "ground_state": {"method": "r²SCAN", "program": "our DFT code", "energy_above_hull_meV_per_atom": 0, "magnetic_order": "none"}, "notes_on_the_results": {"notes": ["Aligned by the mean electrostatic potential, HSE06's valence-band top lies 0.26 eV below r²SCAN's, and its conduction-band bottom 0.15 eV above r²SCAN's, whose gap is 1.26 eV with the supercell's settings. The chemical potentials are bounded by the crystal's competing phases, calculated in our DFT code with r²SCAN at 0 K. Any lower form of its own formula is ignored.", "p-type limit: −0.08 eV, counted from the valence-band top into the gap, and so inside the band. Only with the Fermi level there would Ge on Cd (2+) cost nothing. By HSE06's edges that is too near the edge to tell whether p-type doping is hindered. This is in the growth that favours p-type doping most, with chemical potentials, counted from the elements at 0 K, of −0.07 eV for Cd, −0.07 eV for Ge and −0.27 eV for P, in equilibrium with solid CdP₂ from the Materials Project and solid Cd₃P₂ from the Materials Project.", "In that growth, with the Fermi level at the valence-band top, the formation energies, in the order in which the donors would pin it, are 0.16 eV for Ge on Cd (2+), 0.22 eV for P on Ge (+), 1.57 eV for the P vacancy (3+), 1.09 eV for interstitial Cd (2+), 1.65 eV for Cd on P (3+), 1.17 eV for Cd on P (2+, spin 1/2), 1.83 eV for P on Cd (3+), 2.67 eV for interstitial Ge (4+), 2.19 eV for interstitial Ge (3+, spin 1/2), 1.50 eV for the P vacancy (2+, spin 1/2), 2.60 eV for interstitial P (3+), 1.73 eV for P on Cd (2+, spin 1/2), 0.90 eV for Ge on Cd (+, spin 1/2), 1.92 eV for interstitial Ge (2+), 0.96 eV for Cd on P (+), 2.31 eV for interstitial P (2+, spin 1/2), 1.28 eV for the P vacancy (+), 1.90 eV for P on Cd (+), 2.12 eV for interstitial P (+), 2.26 eV for interstitial Cd (+, spin 1/2) and 2.96 eV for interstitial Ge (+, spin 1/2). Where a defect costs more at a greater charge, by these energies it never takes that charge with the Fermi level in the gap. Ge on Cd (2+) has 4 P at 2.42 Å, where Cd had 4 P at 2.56 Å.", "n-type limit: 0.01 eV, counted from the conduction-band bottom into the gap. With the Fermi level there, the Cd vacancy (2−) and Cd on Ge (2−) cost nothing. By HSE06's edges that is too near the edge to tell whether n-type doping is hindered. This is in the growth that favours n-type doping most, with chemical potentials, counted from the elements at 0 K, of −0.46 eV for Cd, 0.00 eV for Ge and −0.11 eV for P, in equilibrium with elemental Ge.", "In that growth, with the Fermi level at the conduction-band bottom, the formation energies, in the order in which the acceptors would pin it, are −0.01 eV for the Cd vacancy (2−), −0.01 eV for Cd on Ge (2−), 0.23 eV for Ge on P (−), 1.52 eV for the Ge vacancy (4−), 1.17 eV for the P vacancy (3−), 1.92 eV for the P vacancy (4−, spin 1/2), 1.01 eV for the P vacancy (2−, spin 1/2), 1.67 eV for the Ge vacancy (3−, spin 1/2), 2.71 eV for Cd on P (3−), 3.85 eV for Cd on P (4−, spin 1/2), 1.04 eV for the P vacancy (−), 2.39 eV for Cd on P (2−, spin 1/2), 1.20 eV for Cd on Ge (−, spin 1/2), 3.80 eV for interstitial P (3−), 1.43 eV for the Cd vacancy (−, spin 1/2), 3.36 eV for interstitial P (2−, spin 1/2), 2.12 eV for Cd on P (−) and 2.25 eV for interstitial P (−). Where a defect costs more at a greater charge, by these energies it never takes that charge with the Fermi level in the gap. Around the Cd vacancy (2−), its 4 nearest P (at first 2.56 Å away) move about 0.25 Å inwards.", "Cd on P (5+) and Cd on P (4+) are left out, since each doesn't hold that charge here, and takes electrons from the valence band or from distant atoms. Whether a defect holds a charge was tested only in PBEsol or r²SCAN, so a state that is left out might be held with the Fermi level between r²SCAN's band edge and HSE06's. The p-type limit lies beyond r²SCAN's own band edge, so such a state could pin the Fermi level sooner. A hole or an electron in a wide orbital that is made of a band's own states is taken to move with that band's edge from r²SCAN to HSE06. The formation energies above include that change, which is 0.52 eV for Cd on P (3+), 0.26 eV for Cd on P (2+, spin 1/2), 0.26 eV for the Cd vacancy (−, spin 1/2) and 0.26 eV for Cd on Ge (−, spin 1/2)."]}, "run_times": {"this_property": ["Our DFT code, r²SCAN single point (8 atoms, 75 k-points): 7 s on 4 vCPUs (Intel Xeon).", "Our DFT code, HSE06 single point with band energies (8 atoms, 75 k-points, bands at 3 k-points): 31 s on 16 vCPUs (AMD EPYC).", "Our DFT code, r²SCAN single point with band energies (8 atoms, 5×5×5 k-mesh, bands at 4 k-points): 11 s on 4 vCPUs (Intel Xeon).", "Our DFT code, r²SCAN DFPT Γ-point phonons, permittivity and Born charges with their ground state (8 atoms, 147 k-points, 256-point k-mesh for the field's response in a reduced basis): 2.2 min on 16 vCPUs (AMD EPYC).", "Our DFT code, r²SCAN DFPT permittivity and Born charges with their ground state (8 atoms, 600 k-points, 1,152-point non-uniform k-mesh for the field's response in a reduced basis): 15 min on 16 vCPUs (Intel Xeon).", "pydefect, finite-size charge corrections, 111 runs: 1 to 4 s each on 4 vCPUs, summing to 4.0 min.", "Its runs, timed or not, include those on the perfect crystal, and any on an element, but not those behind its hull of competing phases."]}}